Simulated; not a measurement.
{"formula": "K3B6O10Cl", "space_group": "R3m", "property": "relaxed structure and ground state", "method": {"name": "PBE+D3", "program": "dft", "in_general": "The crystal is relaxed with density functional theory in a plane-wave PAW code, using PBE+D3, with spin. That is PBE, a GGA functional, with the D3(BJ) correction for dispersion forces. DFT starts from a learned potential's guess (PET-MAD or PET-OMat) where that lies near the starting structure, and from the starting structure too where the guess goes far. A few collinear magnetic orders are tried wherever a moment survives, and the relaxation keeps the starting symmetry unless such an order lowers it. All this is at 0 K, for perfectly ordered crystals, without zero-point energy, spin–orbit coupling or a Hubbard U."}, "values": {"volume_Å3_per_atom": 13.12, "density_g_per_cm3": 2.39, "formation_energy_eV_per_atom": -2.42, "band_gap_eV": 5.47, "least_direct_gap_eV": 5.47, "magnetic_order": "none"}, "structure": {"cell": {"a": 10.11, "c": 8.893}, "sites": [["K", "9b", 0.1545, 0.8455, 0], ["B", "9b", 0.1505, 0.8495, 0.5547], ["B", "9b", 0.246, 0.754, 0.3364], ["O", "3a", 0, 0, 0.661], ["O", "9b", 0.223, 0.777, 0.4937], ["O", "18c", 0.0993, 0.4315, 0.2576], ["Cl", "3a", 0, 0, 0.208]], "relaxed_in": "PBE+D3", "starting_structure": "a measured one from the Crystallography Open Database", "before_relaxation": {"space_group": "R3m", "cell": {"a": 10.062, "c": 8.836}, "sites": [["K", "9b", 0.1538, 0.8462, 0], ["B", "9b", 0.1508, 0.8492, 0.5546], ["B", "9b", 0.2459, 0.7541, 0.336], ["O", "3a", 0, 0, 0.6602], ["O", "9b", 0.2232, 0.7768, 0.4936], ["O", "18c", 0.0991, 0.4316, 0.2577], ["Cl", "3a", 0, 0, 0.2112]]}}, "measured": ["Measured at an unlisted temperature: a = 10.062 Å and c = 8.836 Å (Wu et al., Journal of the American Chemical Society, 2011; COD 4106144). The relaxed volume is 1.6% larger. In the measured cell, the relaxed fractional coordinates put every atom within 0.03 Å of its measured place."], "notes_on_the_results": {"notes": ["Relaxed K₃B₆O₁₀Cl: space group R3m, 20 atoms in the primitive cell, 13.12 Å³ per atom, 2.39 g/cm³", "Neighbours: K has 6 O (2 at 2.78, 2 at 2.79 and 2 at 2.86 Å) and 2 Cl at 3.28 and 3.32 Å. B1 has 3 O (2 at 1.37 and 1 at 1.38 Å). B2 has 4 O (1 at 1.46, 2 at 1.47 and 1 at 1.53 Å). O1 has 3 B at 1.53 Å. O2 and O3 have 2 B at 1.37 to 1.47 Å (124 to 129° apart) and 2 K at 2.78 to 2.86 Å. Cl has 6 K (3 at 3.28 and 3 at 3.32 Å). The shortest K–B distance is 3.15 Å.", "Formation energy: −2.420 eV per atom, from bcc K (space group Im-3m), α-rhombohedral B (space group R-3m), O₂ molecules and Cl₂ molecules.", "Magnetism: no moments survive from a start with parallel spins.", "Band gap (PBE+D3): 5.47 eV, direct, at Γ."]}, "run_times": {"this_calculation": ["PBE+D3 single point, 2 runs (20 atoms): 10 s (54 k-points, spin-polarised) and 12 s (160 k-points) on 4 vCPUs (AMD EPYC).", "PBE+D3 relaxation (20 atoms, 54 k-points, 6 steps): 10 s on 4 vCPUs (AMD EPYC).", "PBE+D3 single point with band energies, 2 runs (20 atoms, 54 k-points): 6 s (bands at 3 k-points) and 10 s (bands at 39 k-points) on 4 vCPUs (AMD EPYC).", "s-dftd3, D3 dispersion energies at several volumes (20 atoms): 1 s on 4 vCPUs (Intel Xeon).", "Together these used 3.3 vCPU-minutes."]}}